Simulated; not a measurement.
{"formula": "C10H7BrN2O2", "space_group": "P-1", "property": "band gap", "method": {"name": "HSE06, without phonons or spin–orbit coupling, but for the values that name the coupling", "program": "dft", "known_error": ""}, "notes": ["Coordinates of k are in the reciprocal axes of the conventional cell."], "structure": {"cell": {"a": 5.851, "b": 7.409, "c": 11.299, "alpha": 76.85, "beta": 77.7, "gamma": 86.46}, "sites": [["C", "2i", 0.0237, 0.4482, 0.3583], ["C", "2i", 0.024, 0.9485, 0.7349], ["C", "2i", 0.0455, 0.6184, 0.1476], ["C", "2i", 0.0638, 0.1177, 0.1358], ["C", "2i", 0.0822, 0.4402, 0.7312], ["C", "2i", 0.1479, 0.9485, 0.3128], ["C", "2i", 0.2569, 0.396, 0.327], ["C", "2i", 0.2793, 0.5631, 0.1169], ["C", "2i", 0.349, 0.9491, 0.2129], ["C", "2i", 0.3852, 0.4505, 0.2066], ["H", "2i", 0.0763, 0.5968, 0.5483], ["H", "2i", 0.1457, 0.8764, 0.4073], ["H", "2i", 0.1987, 0.9187, 0.6885], ["H", "2i", 0.2262, 0.2125, 0.9093], ["H", "2i", 0.2623, 0.3953, 0.7068], ["H", "2i", 0.3778, 0.6129, 0.0237], ["H", "2i", 0.4335, 0.5929, 0.8172], ["O", "2i", 0.29, 0.054, 0.1039], ["O", "2i", 0.4581, 0.1215, 0.7888], ["N", "2i", 0.0446, 0.778, 0.9431], ["N", "2i", 0.0661, 0.2694, 0.9397], ["Br", "2i", 0.4003, 0.2461, 0.4527]], "relaxed_in": "r²SCAN+rVV10", "starting_structure": "a measured one from the Crystallography Open Database"}, "values": {"band_gap_eV": 2.24, "gap_type": "indirect, but nearly direct", "valence_top_at": "zone-boundary point k = (0.5, 0.5, 0)", "conduction_bottom_at": "zone-boundary point k = (0.5, 0.5, 0.5)", "least_direct_gap_eV": 2.25, "least_direct_gap_at": "zone-boundary point k = (0.5, 0.5, 0)", "band_gap_with_spin_orbit_eV": 2.24}, "ground_state": {"method": "r²SCAN+rVV10", "program": "dft", "energy_above_hull_meV_per_atom": 346, "band_gap_eV": 1.65, "magnetic_order": "none"}, "notes_on_the_results": {"notes": ["At their nearest, the two edges' k-points lie 0.29 Å⁻¹ apart.", "Spin–orbit coupling doesn't change the gap in r²SCAN on this structure, and so is taken not to change HSE06's."]}, "run_times": {"this_property": ["HSE06 single point with band energies (44 atoms, 24 k-points, bands at 4 k-points): 26 s on 32 vCPUs (Intel Xeon).", "r²SCAN single point, 2 runs (44 atoms): 6 s (24 k-points) and 15 s (96 k-points) on 16 vCPUs (AMD EPYC).", "r²SCAN single point with band energies, 3 runs (44 atoms, 24 k-points): from 7 s (bands at 15 k-points) to 18 s (bands at 108 k-points) on 16 vCPUs (AMD EPYC), summing to 36 s.", "r²SCAN+SOC single point with band energies (44 atoms, 24 k-points, with a search for the band edges over many further k-points): 22 s on 16 vCPUs (AMD EPYC).", "Together these used 35 vCPU-minutes.", "Of these, the runs added for a study of the band edges with spin–orbit coupling (methods run: r²SCAN, r²SCAN+SOC) used 21 vCPU-minutes.", "A calculation may also rest on runs that weren't added for it."]}}